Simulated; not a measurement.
{"formula": "Nb4Al", "space_group": "Fmmm", "property": "optical response and colour of a metal", "method": {"name": "r²SCAN", "program": "dft", "known_error": "In our tests on 21 metals, its reflectance near 633 nm missed the measured one by 4 percentage points in the median, but by 19 to 28 in copper, TiN and AuAl₂, and in an earlier test by 38 in VN."}, "notes": ["The spectrum is that of independent particles, without local fields or spin–orbit coupling. The free electrons' damping isn't calculated, but taken as 0.1 eV. The transitions between bands are smeared by 0.1 eV, and their lifetimes, which would smooth peaks and dips, are left out.", "A reflectance is a flat surface's at normal incidence, and the colour is that of its mirror reflection in daylight. They and ε are means over polarisations. The film is free-standing and has that mean ε, and the sunlight is AM1.5G. The sphere is far smaller than the wavelength, and a value for a range is a mean over photon energy.", "The lowest plasmon is taken as the first energy at which ε₁ rises through zero with an ε₂ under 2, or under 5 if that zero is sharp. The strongest peak of energy loss can lie far higher. Over 8 eV ε₁ often grazes zero, so the plasmon can be many eV wide, and another zero could have counted. Its energy hasn't been tested against measurement."], "values": {"unscreened_plasma_energy_of_free_electrons_eV": 6.09, "least_unscreened_plasma_energy_over_polarisations_eV": 3.84, "polarisation_of_plasmon_and_onset": "along a", "lowest_plasmon_eV": 20.37, "interband_onset_eV": null, "reflectance_percent": {"450 nm": 55, "550 nm": 61, "633 nm": 61, "650 nm": 61}, "permittivity_at_633_nm": {"ε1": -5.2, "ε2": 26}, "interband_ε2": {"0.5 eV": 93, "0.75 eV": 66, "1 eV": 37, "1.25 eV": 31, "1.5 eV": 28, "2 eV": 25, "3 eV": 17, "5 eV": 15}, "plasmonic_quality_−ε1/ε2_at_633_nm": 0.2, "colour_CIELAB": {"L*": 82, "a*": 0, "b*": 5, "C*": 5}, "sunlight_absorbed_by_an_opaque_piece_percent": 33, "daylight_through_a_10_nm_film_percent": 19, "width_of_hyperbolic_range_eV": 0.0, "absorption_of_a_small_sphere_in_water_um2_per_um3": {"400 to 700 nm": 13, "700 to 1350 nm": 4.1}, "mean_interband_ε2_from_800_to_2500_nm": 48}, "structure": {"cell": {"a": 3.404, "b": 4.445, "c": 23.198}, "sites": [["Nb", "8i", 0, 0, 0.1991], ["Nb", "8i", 0, 0, 0.4044], ["Al", "4a", 0, 0, 0]], "relaxed_in": "r²SCAN", "starting_structure": "a calculated one from the Alexandria database"}, "ground_state": {"method": "r²SCAN", "program": "dft", "energy_above_hull_meV_per_atom": 84, "magnetic_order": "none"}, "notes_on_the_results": {"notes": ["The free electrons' plasma energy is 6.09 eV (7.2 along a, 6.7 along b and 3.8 along c). The plasmon is given for light polarised along a, where the crystal conducts best. That polarisation's ε₁ first rises through zero at 2.40 eV, but with an ε₂ of 18 that is too damped to count as a plasmon. The lowest zero that is sharp, or has little loss, is the plasmon at 20.37 eV.", "Up to 8 eV, the mean ε₂ of the transitions between bands has a local peak of 20 at 4.5 eV. For light polarised along a, the ε₂ of the transitions between bands is already over 1 at 0.3 eV, the lowest energy that is looked at, so no onset is given. A clear window, in which it stays under 1 just above the plasmon, is looked for only where the plasmon lies under 5 eV.", "At 633 nm, depending on the polarisation, it reflects 57% along a, 61% along b and 66% along c, a contrast of 9 points.", "The absorption of a small sphere of it in water has no strong, clear peak between 0.5 and 5 eV, but rises to 35 μm² per μm³ by 5 eV. The sphere's plasmon needs ε₁ near −3.5 and a small ε₂.", "From 2.41 eV to 3.65 eV, ε₁ is negative for one polarisation and positive for another, and that is the widest of several such stretches. But to count as hyperbolic it has to be larger in size than ε₂ in both, and no such range is 0.05 eV wide. Within that stretch it comes nearest at 3.18 eV, where ε is 2.5 + 17i along a, −2.4 + 18i along b and −2.0 + 14i along c."]}, "run_times": {"this_property": ["r²SCAN single point with independent-particle optics (5 atoms, 693 k-points, 76 bands, k·p interpolation between the k-points): 91 s on 4 vCPUs (AMD EPYC)."]}}